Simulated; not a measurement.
{"formula": "BaCuP", "space_group": "P6_3/mmc", "property": "surface energy and work function", "of": {"face": "(1 0 -1 0)", "termination": "half a plane of Ba, with CuP at 1.21 Å beneath it as cut"}, "method": {"name": "r²SCAN on a slab", "program": "dft", "known_error": "In our r²SCAN tests, work functions were 0.2 eV too low on average and up to 0.7 (37 faces of 16 crystals), and five elements' mean surface energies within 21% of measurement; compounds' are untested."}, "notes": ["Those differ slightly, which adds to the error of any difference between the runs, and can by itself fail a check.", "The surface stress is rough: in our test on one face of a metal, it went from 0.8 to 1.9 N/m with the mesh and the thickness.", "The cut leaves half of one plane on each side, and a face that ends in a whole plane can have very different values.", "The cut breaks 15.5 Ba–Cu (3.34 Å), 15.5 Ba–P (3.34 Å) and 5.2 Cu–P (2.42 Å) bonds per nm², for the two new faces together.", "The slab is bare and stoichiometric. A learned potential (PET-OMat) chose its cut and starting positions, from which r²SCAN relaxed it. A reconstruction may have been missed, and no other thickness was tried."], "caution": "Some of these results are doubtful; see the notes after them.", "structure": {"cell": {"a": 4.189, "c": 9.21}, "sites": [["Ba", "2a", 0, 0, 0], ["Cu", "2c", "1/3", "2/3", 0.25], ["P", "2d", "1/3", "2/3", 0.75]], "relaxed_in": "r²SCAN", "starting_structure": "a calculated one from the Materials Project", "slab": {"atoms": 24, "thickness_A": 14.5, "surface_cell": {"a": 4.19, "b": 9.21, "gamma": 90.0}}}, "values": {"surface_energy_J_per_m2": 0.88, "work_function_eV": null, "tensile_surface_stress_averaged_over_directions_N_per_m": -0.6, "outer_atoms_move_out_from_slab_middle_A": {"Ba": -0.08}}, "ground_state": {"method": "r²SCAN", "program": "dft", "energy_above_hull_meV_per_atom": 0, "magnetic_order": "none"}, "notes_on_the_results": {"notes": ["The crystal has next to no gap, but the slab has one of 0.26 eV, and its Fermi level is taken at the middle of that. So its levels are unreliable, and aren't given as values.", "The remaining notes are on the crystal's structure and ground state.", "Learned potentials relaxed some other structures of this formula and put them higher, and DFT didn't calculate them, so one may still be lower."]}, "run_times": {"this_property": ["The learned potential PET-OMat, first guess at the structure, which DFT may not use (6 atoms): 11 s on 4 vCPUs (Intel Xeon).", "The learned potential PET-OMat, screening and relaxations of candidate slabs, 3 runs (at most 112 atoms): from 21 s (1 face) to 2.3 min (13 faces) on 16 vCPUs (Intel Xeon), summing to 3.1 min.", "r²SCAN relaxation in a fixed cell, 3 runs (cell with vacuum): from 29 s (24 atoms, 45 k-points, 5 steps) to 61 s (24 atoms, 36 k-points, 5 steps) on 16 vCPUs (AMD EPYC), summing to 2.4 min.", "r²SCAN single point, 3 runs: from 24 s (12 atoms, 832 k-points) to 65 s (24 atoms, 78 k-points, cell with vacuum) on 16 vCPUs (AMD EPYC), summing to 2.1 min.", "r²SCAN single point, 2 runs (6 atoms): 56 s (1,404 k-points) and 87 s (1,495 k-points) on 4 vCPUs (AMD EPYC).", "r²SCAN single point (24 atoms, 104 k-points, cell with vacuum): 80 s on 16 vCPUs (AMD EPYC).", "r²SCAN single point with band energies (24 atoms, 78 k-points, bands at 21 k-points, cell with vacuum): 82 s on 16 vCPUs (AMD EPYC).", "Together these used 2.9 vCPU-hours.", "These runs were for 3 cuts of its faces together."]}}